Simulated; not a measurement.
{"material": "amorphous Sb₃₆Ge₈Te₅₆", "family": "selector and phase-change alloys", "design": {"base": "Te", "second": "Ge", "second_percent": 8, "third": "Sb", "third_percent": 36, "fourth": null, "fourth_percent": 0}, "nominal_atomic_percent": {"Ge": 8.0, "Sb": 36.0, "Te": 56.0}, "method": "One cell of this glass, which learned potentials quenched from the melt and DFT then relaxed. One cell's values scatter about the glass's. The melts were cooled under a load, which was chosen to bring six trial glasses near their measured densities. So fast a quench leaves more disorder than a real glass has, and the composition may really crystallise or unmix. VASP then calculated the cells in r²SCAN+rVV10 at one k-point, without spin. A learned potential proposes how the ions follow a strain or a field, and directions in which it slides are pinned. That can leave one cell's modulus a fifth too high. The moduli are Voigt's averages, an upper bound. Neighbours are counted within 0.4 Å of the sum of their covalent radii but not across four-membered rings, and their means are over the atoms. The mean bond length averages each kind of bond's median. The formation energy is from the elements' crystals and molecules, with no correction. The electrons' responses are plain r²SCAN's. The spectrum is of independent electrons on a finer mesh, with the empty bands raised by HSE06's shift. Tauc's line is fitted where α is 100,000 to 400,000 per cm. The index is at 1550 nm, from that spectrum alone. The index leaves out the defects' absorption, below the Tauc gap or under 0.25 eV in r²SCAN. A nearly gapless cell's index can be a fifth from the others'.", "check_against_measurements": {"summary": "Against measurements on chalcogenide films and glasses, this method's mean error, and its root-mean-square error in a change, were: density 3% low and 4% (32 cases, and 1 with no value); Young's modulus 14% low and 20% (32 cases); index 7% high and 11% (18 cases); dielectric constant κ 4% high and 24% (8 cases, and 2 with no value); Tauc gap 22% low and 29% (27 cases). Over amorphous materials of all sorts, they were 1% high and 2% for 50 bond lengths, and 1% high and 13% for 53 coordination numbers. Between like materials the Tauc gap did no better than predicting no change. There were too few cases to judge dielectric constant κ. No formation energy or thermal conductivity was compared.", "properties": {"density": {"bar": "met", "least_change_taken_as_resolved": "10%"}, "Young's modulus": {"bar": "missed, with an error in a change of 20%, against a bar of 13% and 44% for predicting no change", "least_change_taken_as_resolved": "22%"}, "refractive index": {"bar": "missed, with an error in a change of 11%, against a bar of 3.5% and 22% for predicting no change", "least_change_taken_as_resolved": "13%"}, "mean bond length": {"bar": "missed, with an error in a change of 2.7% among films, against a bar of 2% and 22% for predicting no change", "least_change_taken_as_resolved": "4%"}, "mean coordination number": {"bar": "missed, with an error in a change of 13% (15% among films), against a bar of 10% and 69% for predicting no change", "least_change_taken_as_resolved": "17%"}}, "failed": {"Tauc gap, between like materials": "an error in a change of 29%, against a bar of 9% and 24% for predicting no change"}}, "atoms_in_the_cell": {"Ge": 8, "Sb": 36, "Te": 56}, "density_g_per_cm3": 5.754, "youngs_modulus_gpa": 20.803, "mean_coordination": 2.6, "mean_bond_length_angstrom": 2.828, "formation_energy_ev_per_atom": 0.024, "bulk_modulus_gpa": 18.654, "shear_modulus_gpa": 7.915, "failures": [], "structure_from_the_learned_potential": {"cubic_cell_side_angstrom": 14.938, "positions_angstrom": {"Ge": [[5.741, 1.735, 5.239], [4.993, 10.53, 14.443], [6.122, 4.319, 8.295], [3.653, 13.468, 4.388], [6.521, 1.585, 11.012], [4.191, 12.441, 6.586], [9.213, 1.394, 8.13], [11.183, 13.339, 6.661]], "Sb": [[7.429, 9.404, 14.404], [11.592, 5.922, 11.169], [12.063, 12.736, 4.0], [13.53, 0.958, 13.312], [13.266, 5.112, 13.481], [8.425, 1.223, 2.504], [4.283, 7.857, 8.249], [11.254, 1.98, 4.999], [8.189, 5.694, 9.234], [0.526, 4.938, 9.555], [8.241, 5.65, 4.938], [10.124, 1.671, 11.214], [0.789, 12.702, 14.083], [2.532, 5.556, 14.068], [7.824, 11.072, 12.046], [14.433, 8.385, 4.002], [0.768, 6.179, 2.541], [14.896, 10.305, 1.898], [11.793, 9.512, 5.872], [12.54, 5.465, 6.859], [9.676, 8.328, 2.138], [1.195, 1.48, 3.15], [5.824, 13.677, 0.871], [12.632, 9.645, 13.386], [11.412, 11.982, 10.715], [8.177, 14.562, 11.994], [0.631, 0.537, 9.586], [2.856, 10.903, 10.897], [6.304, 5.255, 0.412], [11.125, 7.739, 8.144], [6.702, 10.837, 3.385], [7.506, 10.796, 7.998], [0.072, 13.903, 7.165], [1.598, 5.109, 5.11], [3.914, 7.221, 12.02], [13.354, 4.481, 2.411]], "Te": [[6.393, 1.709, 8.372], [12.834, 3.945, 9.293], [7.819, 3.713, 11.733], [3.941, 1.824, 11.36], [2.055, 11.825, 7.943], [11.965, 0.318, 2.805], [2.8, 3.717, 2.647], [0.016, 6.891, 6.928], [14.608, 7.643, 13.857], [7.334, 0.951, 14.573], [9.745, 3.656, 2.677], [6.684, 6.875, 12.967], [3.556, 7.231, 5.035], [5.793, 2.333, 2.61], [2.678, 14.345, 1.575], [11.01, 7.055, 4.318], [8.212, 11.969, 1.118], [13.162, 8.013, 10.157], [1.848, 8.448, 9.796], [10.132, 12.333, 13.275], [9.349, 13.21, 9.159], [7.061, 7.486, 2.973], [13.111, 13.529, 14.784], [8.903, 0.388, 5.604], [6.295, 13.644, 4.031], [14.878, 12.43, 3.811], [1.471, 2.77, 8.001], [3.262, 14.449, 9.808], [12.396, 0.761, 7.352], [4.192, 10.868, 1.963], [13.173, 11.793, 7.869], [9.594, 4.043, 7.378], [9.339, 10.972, 5.529], [10.295, 8.004, 13.162], [0.47, 3.692, 12.162], [12.159, 10.343, 1.204], [0.162, 11.987, 11.414], [5.016, 12.799, 13.146], [11.118, 2.356, 13.798], [2.798, 9.467, 13.522], [5.287, 10.115, 6.129], [4.445, 3.497, 14.014], [5.528, 4.471, 5.732], [14.74, 2.658, 0.732], [14.097, 3.203, 4.811], [4.126, 6.827, 1.165], [3.095, 0.873, 5.545], [1.966, 0.35, 13.967], [1.929, 9.496, 4.843], [10.361, 6.19, 0.437], [12.441, 14.785, 10.814], [7.592, 7.543, 7.041], [5.72, 9.37, 10.26], [9.619, 9.478, 10.512], [4.045, 5.247, 9.592], [6.073, 13.266, 8.218]]}}, "structure_relaxed_by_dft": {"cubic_cell_side_angstrom": 15.175, "positions_angstrom": {"Ge": [[6.004, 1.985, 5.28], [4.936, 10.781, 14.815], [6.057, 4.624, 8.445], [3.781, 13.694, 4.311], [6.545, 1.692, 11.145], [4.529, 12.678, 6.539], [8.831, 1.494, 8.295], [12.12, 13.396, 6.966]], "Sb": [[7.365, 9.614, 14.631], [11.671, 5.901, 11.512], [12.235, 12.862, 4.191], [13.585, 0.771, 13.393], [13.409, 4.949, 13.749], [8.843, 1.318, 2.748], [3.717, 8.12, 8.492], [11.555, 1.98, 5.331], [8.308, 5.595, 9.591], [0.406, 4.88, 9.762], [8.526, 5.749, 4.982], [10.356, 1.472, 11.109], [0.521, 12.89, 14.612], [2.624, 5.733, 14.463], [7.747, 11.12, 12.177], [14.541, 8.637, 4.174], [0.778, 6.378, 2.901], [14.914, 10.428, 1.955], [11.695, 9.614, 5.739], [12.518, 5.64, 7.019], [9.788, 8.406, 1.981], [1.458, 1.815, 3.129], [6.19, 14.105, 0.592], [12.934, 9.38, 13.431], [11.431, 11.597, 10.724], [8.17, 14.786, 11.846], [0.909, 0.362, 9.927], [2.798, 11.174, 11.268], [6.494, 5.456, 0.16], [11.036, 8.03, 8.133], [6.653, 11.008, 3.312], [7.734, 10.967, 7.662], [0.635, 14.026, 7.415], [1.492, 5.359, 5.449], [3.805, 7.403, 12.318], [13.614, 4.579, 2.69]], "Te": [[6.096, 1.971, 8.534], [12.906, 4.043, 9.419], [8.03, 3.741, 11.874], [4.099, 1.508, 12.043], [2.54, 12.018, 8.169], [12.321, 0.313, 3.191], [3.043, 4.135, 3.04], [14.872, 7.15, 7.18], [14.612, 7.453, 14.622], [7.945, 0.752, 14.414], [10.301, 3.668, 2.816], [6.588, 7.107, 12.93], [3.305, 7.55, 4.519], [6.247, 2.364, 2.625], [3.196, 0.276, 1.325], [11.232, 7.282, 4.165], [8.286, 12.089, 0.897], [13.371, 7.936, 10.722], [1.52, 8.819, 10.188], [10.136, 12.34, 13.16], [10.034, 13.038, 8.681], [7.247, 7.467, 3.066], [13.032, 13.718, 15.056], [9.084, 0.454, 5.739], [6.456, 13.804, 3.935], [15.059, 12.644, 3.769], [1.514, 2.655, 8.337], [3.582, 14.594, 10.173], [12.829, 0.667, 7.537], [4.041, 11.064, 2.054], [14.007, 11.936, 8.057], [9.581, 3.976, 7.624], [9.346, 11.192, 5.201], [10.416, 7.971, 13.468], [0.442, 3.722, 12.385], [12.22, 10.481, 1.149], [0.106, 12.248, 11.881], [4.923, 13.014, 13.439], [11.224, 2.326, 13.711], [2.759, 9.675, 13.855], [5.415, 10.197, 5.991], [4.516, 3.66, 14.391], [5.718, 4.821, 5.835], [14.828, 2.799, 0.907], [14.427, 3.301, 5.082], [4.422, 7.075, 1.13], [3.448, 0.963, 5.468], [1.604, 0.326, 14.244], [1.774, 9.803, 5.027], [10.481, 6.135, 0.464], [12.578, 14.739, 11.017], [8.296, 7.678, 7.142], [5.479, 9.684, 9.998], [9.467, 9.411, 10.68], [3.935, 5.506, 9.761], [6.515, 13.519, 8.04]]}}, "run_times": ["melt and quench on a learned NEP in LAMMPS, and an anneal on PET-MAD-S 1.6, 6 runs (100 atoms): 981 to 1,308 s each on 4 vCPUs (AMD EPYC).", "r²SCAN+rVV10 relaxation in VASP, 5 runs (100 atoms): 691 to 1,459 s each on 16 vCPUs (AMD EPYC, Intel Xeon).", "r²SCAN response to a field in VASP, 2 runs (100 atoms): 2,960 to 2,986 s each on 16 vCPUs (Intel Xeon).", "r²SCAN+rVV10 force constants in VASP (100 atoms): 509 s on 16 vCPUs (AMD EPYC).", "r²SCAN+rVV10 elastic constants in VASP, 5 runs (100 atoms): 923 to 1,679 s each on 16 vCPUs (AMD EPYC, Intel Xeon).", "HSE06 levels in VASP, 3 runs (100 atoms): 153 to 280 s each on 16 vCPUs (AMD EPYC, Intel Xeon).", "r²SCAN optical spectrum in VASP, 3 runs (100 atoms): 375 to 1,097 s each on 16 vCPUs (AMD EPYC, Intel Xeon).", "r²SCAN response to a field in VASP, with no result: 92 s on 16 vCPUs (Intel Xeon)."]}